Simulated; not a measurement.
{"formula": "Ti4PdPt", "space_group": "P4/mmm", "property": "electric field gradients and quadrupole couplings", "method": {"name": "r²SCAN", "program": "our DFT code", "known_error": "These runs use's own PAW data, which differ from the ground state's."}, "notes": ["The gradients are for atoms at rest. Vzz is the tensor's principal value of largest size. A coupling is the size of eQVzz/h, for the isotope's tabulated quadrupole moment Q (Stone, IAEA, INDC(NDS)-0833, 2021). A site's number counts its element's sites in the structure's order.", "Spin–orbit coupling is left out, which can move the gradients at and beside Pt. In our tests it moved some heavy elements' by next to nothing, and Bi's in Bi₂Se₃ by over half.", "We haven't compared a gradient at Pt with measurement, so the known error doesn't cover it."], "caution": "Some of these results are doubtful; see the notes after them.", "structure": {"cell": {"a": 3.123, "c": 9.778}, "sites": [["Ti", "2g", 0, 0, 0.3372], ["Ti", "2h", 0.5, 0.5, 0.1657], ["Pd", "1a", 0, 0, 0], ["Pt", "1d", 0.5, 0.5, 0.5]], "relaxed_in": "r²SCAN", "starting_structure": "a calculated one from the Alexandria database"}, "values": {"sites": {"Ti1": {"Vzz_1e21_V_per_m2": 1.87, "asymmetry": 0.0, "isotope": "49Ti", "quadrupole_coupling_size_MHz": 11.2, "highest_NQR_line_MHz": 2.39}, "Ti2": {"Vzz_1e21_V_per_m2": 2.3, "asymmetry": 0.0, "isotope": "49Ti", "quadrupole_coupling_size_MHz": 13.7, "highest_NQR_line_MHz": 2.94}, "Pd": {"Vzz_1e21_V_per_m2": -7.53, "asymmetry": 0.0, "isotope": "105Pd", "quadrupole_coupling_size_MHz": 120, "highest_NQR_line_MHz": 36.1}, "Pt": {"Vzz_1e21_V_per_m2": -23.6, "asymmetry": 0.0, "Vzz_axis": "along c"}}}, "ground_state": {"method": "r²SCAN", "program": "our DFT code", "energy_above_hull_meV_per_atom": 45, "magnetic_order": "none"}, "notes_on_the_results": {"notes": ["By Löwdin's projections in our DFT code, Pt's d orbitals hold 8.94 electrons, and dxy + dx²−y² − (dxz + dyz)/2 − dz² is +0.05, with z along the axis of Vzz. These counts move charge from anions to cations, so they compare only between sites with like neighbours, and to about 0.03 electron. A positive imbalance makes Vzz more positive, but uneven p orbitals, which aren't counted, often outweigh it.", "The gradient at Pd and Pt is what is left of large parts that cancel. In our repeats of gradients over 0.3 × 10²¹ V/m² that passed our other checks, our DFT code's and VASP's sizes differed by over a quarter at 3 of 36 sites of Pd.", "At Ti1, Ti2 and Pd, a coarser mesh of k-points may change the gradient by up to a quarter, or by 0.04 × 10²¹ V/m² where it is small."]}, "run_times": {"this_property": ["Our DFT code, r²SCAN single point with electric field gradients (6 atoms, 4,056 k-points): 50 s on 4 vCPUs (Intel Xeon).", "Our DFT code, r²SCAN single point with electric field gradients on a coarser k-mesh as a check (6 atoms, 1,936 k-points): 33 s on 4 vCPUs (Intel Xeon).", "Our DFT code, r²SCAN single point (6 atoms, 968 k-points): 13 s on 4 vCPUs (AMD EPYC).", "Together these used 6.4 vCPU-minutes."]}}